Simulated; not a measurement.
{"formula": "LuNi2B2", "space_group": "C2/c", "property": "plasma frequency and Fermi velocity", "method": {"name": "r²SCAN", "program": "The DFT code and BoltzTraP2 26.3.1", "known_error": "In our tests on 28 metals, its plasma frequencies missed the measured ones by 13% in the median and were mostly too high, most of all in the magnets Fe and FeSn, at 1.7 and 2.6 times the measured."}, "notes": ["BoltzTraP2 interpolated the bands from 467 irreducible k-points. The sums over the Fermi surface are at 300 K, without spin–orbit coupling. The plasma frequency is Drude's, unscreened. All electrons are taken to have one mean free path λ, which isn't calculated. Correlations that make electrons heavier are left out."], "caution": "The crystal's structure or ground state is in some doubt; see the notes after the results.", "structure": {"cell": {"a": 8.277, "b": 5.127, "c": 6.877, "beta": 127.6}, "sites": [["Lu", "4e", 0, 0.1336, 0.25], ["Ni", "8f", 0.1766, 0.3448, 0.7992], ["B", "8f", 0.1046, 0.4237, 0.0237]], "relaxed_in": "r²SCAN", "starting_structure": "a calculated one, made by putting other elements into a structure from the Materials Project or the Crystallography Open Database and relaxing it with the learned potential PET-OMat"}, "values": {"plasma_frequency_eV": 3.49, "rms_fermi_velocity_1e5_m_per_s": 3.41, "resistivity_times_mean_free_path_1e-16_ohm_m2": 15.4, "lowest_plasma_frequency_eV": 2.63, "highest_plasma_frequency_eV": 4.11, "resistivity_times_mean_free_path_along_best_axis_1e-16_ohm_m2": 12.0, "resistivity_times_mean_free_path_along_worst_axis_1e-16_ohm_m2": 23.6}, "ground_state": {"method": "r²SCAN", "program": "dft", "energy_above_hull_meV_per_atom": 0, "magnetic_order": "none"}, "notes_on_the_results": {"notes": ["The plasma frequency is 4.11 eV along b, 3.58 at 13° from a and 2.63 at 13° from the normal to the ab plane, with a root mean square of 3.49. On their own k-mesh, these sums have 0.46 states per eV and atom at the Fermi level.", "The resistivity times λ is 12.0 × 10⁻¹⁶ Ω m² along b, 14.6 at 9° from a and 23.6 at 9° from the normal to the ab plane, with a harmonic mean of 15.4.", "The remaining notes are on the crystal's structure and ground state.", "Learned potentials relaxed some other structures of this formula and put them higher, and DFT didn't calculate them, so one may still be lower."]}, "run_times": {"this_property": ["r²SCAN single point with band energies, 3 runs (10 atoms, 384 k-points): from 14 s (bands at 196 k-points) to 25 s (bands at 320 k-points) on 16 vCPUs (Intel Xeon), summing to 59 s.", "BoltzTraP2, band interpolation and Boltzmann transport, 2 runs (10 atoms, 5 bands): 6 s (196 irreducible k-points) and 7 s (467 irreducible k-points) on 4 vCPUs (AMD EPYC).", "Together these used 17 vCPU-minutes."]}}